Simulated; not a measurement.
{"formula": "Li3PaZr2Se6", "space_group": "C2/m", "property": "altermagnetism and spin splitting", "method": {"name": "r²SCAN", "program": "dft", "known_error": "Its classing of a given order agreed with a second analysis for all 137 antiferromagnets in our tests, so it is as sure as the calculated order and structure."}, "notes": ["The values leave out spin–orbit coupling.", "The remaining notes are on the crystal's structure and ground state.", "Few compounds of Pa have been made, so a missing competing phase is likelier than usual.", "A partly filled 5f shell has several states in r²SCAN, and a calculation can end in one that is up to 0.1 eV per atom above the lowest, with another gap and another ranking of the magnetic orders. In our tests, r²SCAN's volumes for metals with moments on uranium, plutonium or americium ran from 6% too small to 15% too large.", "DFT can miss strong correlation in the 5f bands of protactinium, so the real states at the Fermi level may be quite different.", "r²SCAN can give a metal moments that are too large, or that the real one lacks, and can choose the wrong order."], "caution": "The crystal's structure or ground state is in some doubt; see the notes after the results.", "values": {"is_altermagnet": false, "largest_spin_moment_within_a_sphere_μB": 0.93}, "structure": {"cell": {"a": 6.675, "b": 11.563, "c": 7.019, "beta": 108.41}, "sites": [["Li", "2a", 0, 0, 0], ["Li", "4g", 0, 0.3302, 0], ["Pa", "2d", 0, 0.5, 0.5], ["Zr", "4h", 0, 0.1549, 0.5], ["Se", "4i", 0.2474, 0, 0.764], ["Se", "8j", 0.2467, 0.1735, 0.2503]], "relaxed_in": "r²SCAN", "starting_structure": "a calculated one from the Alexandria database"}, "ground_state": {"method": "r²SCAN", "program": "dft", "energy_above_hull_meV_per_atom": 37, "magnetic_order": "antiferromagnetic"}, "notes_on_the_results": {"notes": ["In the calculated order, spins are parallel out to 3.79 Å, and opposed in all of the Pa–Zr pairs at 3.99 Å and in all of the Zr–Zr pairs at 4.00 Å. The real crystal's pattern can be another.", "It isn't an altermagnet, since a translation takes one spin's atoms to the other's, which makes the two spins' bands the same at every k-point. None of the orders that were searched is one.", "The remaining notes are on the crystal's structure and ground state.", "The moments on protactinium are the spins alone, without the orbital moment, which opposes the spin and is usually as large or larger. The real moments on protactinium, and their order, may be quite different, and in many such metals they vanish."]}}